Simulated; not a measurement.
{"formula": "NiSO4", "space_group": "Cmcm", "property": "relaxed structure and ground state", "method": {"name": "HSEsol", "program": "dft", "in_general": "The crystal is relaxed with density functional theory in a plane-wave PAW code, using HSEsol, a hybrid of PBEsol with a quarter of exact exchange at short range, with spin. DFT starts from a learned potential's guess (PET-MAD or PET-OMat) where that lies near the starting structure, and from the starting structure too where the guess goes far. A few collinear magnetic orders are tried wherever a moment survives, and the relaxation keeps the starting symmetry unless such an order lowers it. All this is at 0 K, for perfectly ordered crystals, without zero-point energy, spin–orbit coupling, a Hubbard U or long-range dispersion forces. Here r²SCAN relaxes each crystal first and searches its magnetic orders. HSEsol then relaxes it again on a coarser k-mesh, and its energy is corrected to the usual mesh by the change that r²SCAN shows between the two. In HSE06, where we tested it, that leaves an error of about 2 meV per atom in an insulator, and up to 20 in a metal. Where both functionals give a crystal no moments and a gap of over 0.15 eV, and r²SCAN shows that the coarser mesh displaces its structure, that is corrected in the same way.", "caveats": ["Elemental Ni's magnetic order and energy are in doubt, since its d orbitals have several states. In our tests in HSE06, a ferromagnet of lower symmetry lay 0.05 eV per atom below the cubic one that was compared.", "HSEsol keeps HSE06's screening length, which HSE06's authors chose partly by its agreement with 13 solids' measured band gaps, and this crystal may have been among them."]}, "notes": ["Elemental Ni's magnetic order and energy are in doubt, since its d orbitals have several states. In our tests in HSE06, a ferromagnet of lower symmetry lay 0.05 eV per atom below the cubic one that was compared."], "values": {"volume_Å3_per_atom": 10.42, "density_g_per_cm3": 4.11, "formation_energy_eV_per_atom": -1.568, "band_gap_eV": 4.88, "least_direct_gap_eV": 5.15, "magnetic_order": "antiferromagnetic", "net_spin_moment_μB_per_formula_unit": 0.0, "largest_atomic_spin_moment_μB": 1.73}, "structure": {"cell": {"a": 5.113, "b": 7.806, "c": 6.265}, "sites": [["Ni", "4a", 0, 0, 0], ["S", "4c", 0, 0.3504, 0.25], ["O", "8f", 0, 0.2499, 0.0564], ["O", "8g", 0.2362, 0.4634, 0.25]], "relaxed_in": "HSEsol", "starting_structure": "a measured one from the Crystallography Open Database", "before_relaxation": {"space_group": "Cmcm", "cell": {"a": 5.155, "b": 7.842, "c": 6.338}, "sites": [["Ni", "4a", 0, 0, 0], ["S", "4c", 0, 0.36, 0.25], ["O", "8f", 0, 0.25, 0.05], ["O", "8g", 0.25, 0.48, 0.25]]}}, "measured": ["Measured at an unlisted temperature: a = 5.155 Å, b = 7.842 Å and c = 6.338 Å (Dimaras, Acta Crystallographica 10, 313, 1957; COD 2310561). The relaxed volume is 2.4% smaller. In the measured cell, the relaxed fractional coordinates put every atom within 0.15 Å of its measured place. One S atom's 4 nearest O in the measured crystal lie at a mean of 1.56 Å, and in the relaxed one the same atoms lie at a mean of 1.47 Å. Either the calculation or the measurement may be at fault, since published coordinates are often much less sure than the cell."], "notes_on_the_results": {"notes": ["Relaxed NiSO₄: space group Cmcm, 12 atoms in the primitive cell, 10.42 Å³ per atom, 4.11 g/cm³", "Neighbours: Ni has 6 O (2 at 1.98 and 4 at 2.09 Å) [NiO₆ octahedron, angles 81 to 99°]. S has 4 O (2 at 1.44 and 2 at 1.50 Å). O1 has 1 S at 1.44 Å and 1 Ni at 1.98 Å (S–O–Ni 133°). O2 has 1 S at 1.50 Å and 2 Ni at 2.09 Å. The shortest Ni–Ni distance is 3.13 Å.", "DFT ends in this structure both from the starting structure and from a learned potential's guess. Those two relaxations were in r²SCAN, from whose result HSEsol went on.", "Formation energy: −1.568 eV per atom, from ferromagnetic fcc Ni (space group Fm-3m), orthorhombic S₈ (space group Fddd) and O₂ molecules.", "Magnetism: antiferromagnetic, with no net moment. Spins are parallel out to 3.13 Å, and opposed in all of the Ni–Ni pairs at 4.67 Å and in none at 5.11 Å. The spins form alternating (010) layers, 3.9 Å apart. The moments within atomic spheres, whose radii are about 0.4 of each atom's shortest bond and so grow with it, are Ni ±1.73, O2 ±0.05 μB. r²SCAN searched the magnetic orders from ten collinear starts, and its best with opposed spins was then relaxed in HSEsol, as were parallel spins. In HSEsol it lies 10.2 meV per Ni below them. In r²SCAN itself, the best order with opposed spins lies 16.4 meV per Ni below parallel spins.", "r²SCAN had relaxed the crystal to 10.63 Å³ per atom.", "Band gap (HSEsol): 4.88 eV, indirect. The least direct gap is 5.15 eV. That is in the zone of the magnetic cell, which is twice as large as the crystal's primitive cell and folds its bands. On this structure r²SCAN's gap is 2.71 eV, and its least direct gap is 2.87 eV."]}, "run_times": {"this_calculation": ["r²SCAN single point, 19 runs: from 4 s (24 atoms, 24 k-points, spin-polarised, light settings) to 65 s (24 atoms, 144 k-points, spin-polarised) on 4 vCPUs, summing to 4.4 min.", "r²SCAN single point (24 atoms, 160 k-points, spin-polarised): 23 s on 16 vCPUs (Intel Xeon).", "r²SCAN relaxation, 2 runs (12 atoms, spin-polarised): 11 s (48 k-points, 5 steps) and 17 s (72 k-points, 7 steps) on 4 vCPUs (Intel Xeon 6975P-C).", "HSEsol single point, 4 runs (spin-polarised): from 37 s (12 atoms, 48 k-points) to 6.1 min (24 atoms, 24 k-points) on 16 vCPUs (Intel Xeon), summing to 11 min.", "PBEsol+U single point, 2 runs (spin-polarised): 5 s (12 atoms, 3×3×3 k-mesh) and 6 s (24 atoms, 12 k-points) on 4 vCPUs (Intel Xeon).", "HSEsol relaxation, 2 runs (spin-polarised, 6 steps): 2.5 min (12 atoms, 48 k-points) and 6.5 min (24 atoms, 24 k-points) on 16 vCPUs (AMD EPYC).", "r²SCAN single point with band energies, 2 runs (24 atoms, 160 k-points, spin-polarised): 66 s (bands at 28 k-points) and 96 s (bands at 73 k-points) on 16 vCPUs (Intel Xeon).", "HSEsol single point with band energies (24 atoms, 36 k-points, bands at 4 k-points, spin-polarised): 8.4 min on 16 vCPUs (Intel Xeon).", "Together these used 8.7 vCPU-hours."]}}